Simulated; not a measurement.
{"formula": "C14H10CdN12S2", "space_group": "C2/c", "property": "electric field gradients and quadrupole couplings", "method": {"name": "r²SCAN+rVV10", "program": "dft", "known_error": "In our tests on 74 crystals, 83 quadrupole couplings of various elements lay typically 10% from the measured ones, and within 25% four times in five, though small ones can be far off."}, "notes": ["The gradients are for atoms at rest. Vzz is the tensor's principal value of largest size. A coupling is the size of eQVzz/h, for the isotope's tabulated quadrupole moment Q (Stone, IAEA, INDC(NDS)-0833, 2021). A site's number counts its element's sites in the structure's order.", "Our tests had no ²H, and no ¹⁴N in a molecule. Where water or a CH₃, NH₃ or NH₄ group turns, a measured coupling is an average, and can be far smaller.", "The remaining notes are on the crystal's structure and ground state.", "The gap in r²SCAN+rVV10 is typically 20 to 30% too narrow, by our tests."], "caution": "Some of these results are doubtful; see the notes after them.", "values": {"sites": {"Cd": {"Vzz_1e21_V_per_m2": -3.06, "asymmetry": 0.88}, "C1": {"Vzz_1e21_V_per_m2": -3.36, "asymmetry": 0.04}, "C2": {"Vzz_1e21_V_per_m2": -2.29, "asymmetry": 0.53}, "C3": {"Vzz_1e21_V_per_m2": -2.63, "asymmetry": 0.3}, "C4": {"Vzz_1e21_V_per_m2": 3.06, "asymmetry": 0.68}, "C5": {"Vzz_1e21_V_per_m2": -2.55, "asymmetry": 0.01}, "C6": {"Vzz_1e21_V_per_m2": 3.16, "asymmetry": 0.75}, "C7": {"Vzz_1e21_V_per_m2": 2.76, "asymmetry": 0.7}, "N1": {"Vzz_1e21_V_per_m2": -3.58, "asymmetry": 0.2, "Vzz_axis": "towards a neighbouring C", "isotope": "14N", "quadrupole_coupling_size_MHz": 1.77, "highest_NQR_line_MHz": 1.42}, "N2": {"Vzz_1e21_V_per_m2": -6.05, "asymmetry": 0.25, "Vzz_axis": "at 51° to its shortest bond (to C)", "isotope": "14N", "quadrupole_coupling_size_MHz": 2.99, "highest_NQR_line_MHz": 2.43}, "N3": {"Vzz_1e21_V_per_m2": -9.15, "asymmetry": 0.82, "Vzz_axis": "at 33° to its shortest bond (to C)", "isotope": "14N", "quadrupole_coupling_size_MHz": 4.52, "highest_NQR_line_MHz": 4.32}, "N4": {"Vzz_1e21_V_per_m2": -5.88, "asymmetry": 0.54, "Vzz_axis": "at 90° to its shortest bond (to C)", "isotope": "14N", "quadrupole_coupling_size_MHz": 2.91, "highest_NQR_line_MHz": 2.58}, "N5": {"Vzz_1e21_V_per_m2": -10.8, "asymmetry": 0.48, "Vzz_axis": "at 60° to its shortest bond (to C)", "isotope": "14N", "quadrupole_coupling_size_MHz": 5.32, "highest_NQR_line_MHz": 4.63}, "N6": {"Vzz_1e21_V_per_m2": -9.88, "asymmetry": 0.32, "Vzz_axis": "at 59° to its shortest bond (to C)", "isotope": "14N", "quadrupole_coupling_size_MHz": 4.88, "highest_NQR_line_MHz": 4.06}, "H1": {"Vzz_1e21_V_per_m2": 2.84, "asymmetry": 0.08, "isotope": "2H", "quadrupole_coupling_size_MHz": 0.196, "highest_NQR_line_MHz": 0.151}, "H2": {"Vzz_1e21_V_per_m2": 2.86, "asymmetry": 0.07, "isotope": "2H", "quadrupole_coupling_size_MHz": 0.197, "highest_NQR_line_MHz": 0.151}, "H3": {"Vzz_1e21_V_per_m2": 2.83, "asymmetry": 0.07, "isotope": "2H", "quadrupole_coupling_size_MHz": 0.195, "highest_NQR_line_MHz": 0.15}, "H4": {"Vzz_1e21_V_per_m2": 2.72, "asymmetry": 0.06, "isotope": "2H", "quadrupole_coupling_size_MHz": 0.188, "highest_NQR_line_MHz": 0.144}, "H5": {"Vzz_1e21_V_per_m2": 2.75, "asymmetry": 0.07, "isotope": "2H", "quadrupole_coupling_size_MHz": 0.19, "highest_NQR_line_MHz": 0.146}, "S": {"Vzz_1e21_V_per_m2": 20.9, "asymmetry": 0.22, "isotope": "33S", "quadrupole_coupling_size_MHz": 35.1, "highest_NQR_line_MHz": 17.7}}}, "structure": {"cell": {"a": 25.83, "b": 7.156, "c": 10.988, "beta": 114.89}, "sites": [["Cd", "4e", 0, 0.0955, 0.25], ["C", "8f", 0.0638, 0.1327, 0.584], ["C", "8f", 0.0647, 0.3585, 0.0954], ["C", "8f", 0.1102, 0.3549, 0.3068], ["C", "8f", 0.1931, 0.1016, 0.0608], ["C", "8f", 0.1991, 0.5032, 0.817], ["C", "8f", 0.221, 0.018, 0.9909], ["C", "8f", 0.2256, 0.4149, 0.7455], ["N", "8f", 0.0585, 0.1012, 0.4744], ["N", "8f", 0.0605, 0.3066, 0.2103], ["N", "8f", 0.1139, 0.4355, 0.1157], ["N", "8f", 0.1426, 0.4316, 0.2514], ["N", "8f", 0.2199, 0.1357, 0.1923], ["N", "8f", 0.2247, 0.4643, 0.4473], ["H", "8f", 0.0312, 0.3375, -0.0039], ["H", "8f", 0.1233, 0.3385, 0.4132], ["H", "8f", 0.1486, 0.1414, 0.0106], ["H", "8f", 0.1993, 0.0083, 0.3837], ["H", "8f", 0.2036, 0.3906, 0.6385], ["S", "8f", 0.0711, 0.1776, 0.7356]], "relaxed_in": "r²SCAN+rVV10", "starting_structure": "a measured one from the Crystallography Open Database"}, "ground_state": {"method": "r²SCAN+rVV10", "program": "dft", "energy_above_hull_meV_per_atom": 268, "magnetic_order": "none"}, "notes_on_the_results": {"notes": ["By Löwdin's projections, N3's p orbital along the axis of Vzz holds 1.54 electrons, and the two across it 1.11 each on average; N5's p orbital along the axis of Vzz holds 1.63 electrons, and the two across it 1.11 each on average; N6's p orbital along the axis of Vzz holds 1.61 electrons, and the two across it 1.13 each on average. These counts move charge from anions to cations, so they compare only between sites with like neighbours, and to about 0.03 electron. In our tests such counts followed large changes of a gradient, but not always those of about 10%.", "Where the asymmetry is near 1, Vzz's sign and axis say little."]}, "run_times": {"this_property": ["r²SCAN+rVV10 single point with electric field gradients (78 atoms, 48 k-points): 43 s on 16 vCPUs (AMD EPYC).", "r²SCAN+rVV10 single point (78 atoms, 48 k-points): 62 s on 16 vCPUs (AMD EPYC).", "Together these used 28 vCPU-minutes."]}}